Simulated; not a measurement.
{"formula": "CuInSiS4", "space_group": "I-4", "property": "relaxed structure and formation energy", "method": {"name": "r²SCAN", "program": "dft", "known_error": "On compounds other than oxides and halides in our tests, it missed measured formation enthalpies by 0.06 eV per atom and volumes by 1.6% on average. Its competing phases and elements may have used any of our builds. Put on one zero, their energies agreed within 0.13 meV per atom in nine of ten, but about one magnetic run in fifty ended in another state."}, "notes": ["A learned potential took the relaxation's first steps, and DFT finished it. No distortion of lower symmetry was looked for, except any that an order of spins or orbitals brings, so the crystal may be unstable against one.", "The hull is built from a list of measured and predicted phases of these elements, in the same method. Most of those were relaxed by a learned potential and then loosely by DFT, which in a few left the potential's cell as it was.", "In our tests the cohesive energies of 22 transition metals missed by 0.4 eV per atom on average, and a compound carries its elements' errors in proportion.", "Our list of phases has no other structure of this formula, so none was compared.", "r²SCAN puts Cu's and Ag's filled d levels too high, so such a compound's gap is typically 0.6 to 1.1 eV too narrow, and can close."], "values": {"formation_energy_eV_per_atom": -0.698, "energy_above_hull_meV_per_atom": 0, "cohesive_energy_eV_per_atom": 3.95, "band_gap_eV": 1.84, "gap_is_direct": false, "least_direct_gap_eV": 1.9, "density_g_per_cm3": 3.64, "volume_Å3_per_atom": 21.79, "magnetic_order": "none", "dimensions_of_bonding": 3, "is_polar": false, "nearest_neighbours_Å": {"Si–S": 2.13, "Cu–S": 2.3, "In–S": 2.49}, "neighbours": {"Cu": "4 S at 2.30 Å [CuS₄ tetrahedron]", "In": "4 S at 2.49 Å [InS₄ tetrahedron, angles 107 to 115°]", "Si": "4 S at 2.13 Å [SiS₄ tetrahedron, angles 105 to 118°]", "S": "1 Si at 2.13 Å, 1 Cu at 2.30 Å and 1 In at 2.49 Å"}, "shortest_distances_of_other_pairs_Å": {"Cu–Si": 3.71, "In–Si": 3.71, "Cu–In": 3.96}, "lowest_mixture_of_other_formulas": [{"formula": "CuInS2", "space_group": "I-42d", "share_of_atoms": 0.571, "formation_energy_eV_per_atom": -0.64, "structure_is_from": "the Materials Project"}, {"formula": "SiS2", "space_group": "Ibam", "share_of_atoms": 0.429, "formation_energy_eV_per_atom": -0.759, "structure_is_from": "the Materials Project"}], "energy_above_that_mixture_meV_per_atom": -7}, "structure": {"cell": {"a": 5.597, "c": 9.74}, "sites": [["Cu", "2a", 0, 0, 0], ["In", "2b", 0, 0, 0.5], ["Si", "2c", 0, 0.5, 0.25], ["S", "8g", 0.2167, 0.2547, 0.1375]], "relaxed_in": "r²SCAN", "before_relaxation": {"source": "a calculated one, made by putting other elements into a structure from the Materials Project or the Crystallography Open Database and relaxing it with the learned potential PET-OMat", "space_group": "I-4", "cell": {"a": 5.651, "c": 9.779}, "sites": [["Cu", "2a", 0, 0, 0], ["In", "2b", 0, 0, 0.5], ["Si", "2c", 0, 0.5, 0.25], ["S", "8g", 0.2162, 0.2545, 0.1379]]}}, "notes_on_the_results": {"notes": ["Through its 4 S, Cu shares corners with 4 In and 4 Si. Through its 4 S, In shares corners with 4 Cu and 4 Si. Through its 4 S, Si shares corners with 4 Cu and 4 In.", "The formation energy is relative to fcc Cu, tetragonal In, diamond Si and orthorhombic S₈.", "The relaxed crystal is itself among the listed phases, one built by analogy with a form of CuInGeS₄.", "No moments survive from a start with parallel spins.", "The band gap is indirect, from the zone-boundary point k = (0.5, 0.5, 0) to Γ. The least direct gap lies at Γ. Here k is in the reciprocal axes of the conventional cell."]}, "run_times": {"relaxation_and_ground_state": ["r²SCAN single point, 2 runs (7 atoms): 8 s (245 k-points) and 9 s (4×4×4 k-mesh, spin-polarised) on 4 vCPUs (AMD EPYC).", "r²SCAN relaxation (7 atoms, 4×4×4 k-mesh, 5 steps): 6 s on 4 vCPUs (AMD EPYC).", "r²SCAN single point with band energies, 2 runs (7 atoms, 4×4×4 k-mesh): 8 s (bands at 8 k-points) and 9 s (bands at 81 k-points) on 4 vCPUs (AMD EPYC).", "Together these used 2.7 vCPU-minutes."]}}